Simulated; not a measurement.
{"formula": "MgMo3S4", "space_group": "P-1", "property": "point defect", "of": {"defect": "Cl on S's site", "site": ["S", "2i", 0.2101, 0.673, 0.2027]}, "method": {"name": "r²SCAN supercell at one k-point, searched from several starting structures in PBEsol, corrected for its size, and set against HSE06's band edges", "program": "VASP 6.6.1, with our DFT code for the band edges and the permittivity, and pydefect 0.10.1 for the correction"}, "notes": ["Cl₂ is taken as no richer than at 1000 K and 1 bar, and all else is at 0 K.", "Only the nearest neighbours are listed, so longer bonds may be left out.", "The remaining notes are on the crystal's structure and ground state.", "The gap in r²SCAN is typically 20 to 30% too narrow, by our tests."], "caution": "Some of these results are doubtful; see the notes after them.", "values": {"host_band_gap_eV": 1.89, "stable_charges": null, "transition_levels": [{"charges": "+1/0", "above_valence_band_eV": null, "below_conduction_band_eV": null}], "formation_energy_with_fermi_level_at_valence_band_top_eV": {"+1": 0.57, "0": null}, "formation_energy_with_fermi_level_in_mid_gap_eV": 1.52, "growth_for_these_energies": {"favours_the_defect": "most", "chemical_potentials_from_elements_at_0_K_eV": {"Cl": -2.24, "S": -1.47}, "in_equilibrium_with": ["elemental Mo", "solid MgCl₂ from the Materials Project", "solid MoS₂ from the Materials Project"]}, "unpaired_electrons": {"+1": 0, "0": 1}}, "structure": {"cell": {"a": 6.691, "b": 6.627, "c": 6.571, "alpha": 98.09, "beta": 90.94, "gamma": 100.07}, "sites": [["Mg", "2i", 0.1026, 0.291, -0.0169], ["Mo", "2i", 0.2359, 0.0313, 0.4164], ["Mo", "2i", 0.3962, 0.7282, 0.5411], ["Mo", "2i", 0.4562, 0.0957, 0.7694], ["S", "2i", 0.1128, 0.8767, 0.7312], ["S", "2i", 0.2101, 0.673, 0.2027], ["S", "2i", 0.2894, 0.3616, 0.636], ["S", "2i", 0.402, 0.2061, 0.1441]], "relaxed_in": "r²SCAN", "starting_structure": "a calculated one from the Materials Project"}, "ground_state": {"method": "r²SCAN", "program": "our DFT code", "energy_above_hull_meV_per_atom": 0, "magnetic_order": "none"}, "notes_on_the_results": {"notes": ["Charges from +1 to −1 were calculated, in a supercell of 48 atoms whose images lie 9.5 Å apart. There, at one mean-value k-point, away from Γ, VASP relaxed 13 defect structures with PBEsol, and then, with r²SCAN, the best at each charge that the defect held. A relaxation stops, often at its first step in the second functional, once it is predicted to gain under 4 meV more in the first or 8 meV in the second, and that gain is counted. One that runs out of steps may have up to 50 meV left. The size correction (after Kumagai and Oba) uses a static permittivity of 15 to 26 by axis. Of three sites it is on the one that is lowest at a charge of +1, by 0.16 and 0.31 eV in PBEsol. Its other charges were started only there, and on another site its levels may differ. Of the four sites that S has, only three were calculated.", "Aligned by the mean electrostatic potential, HSE06's valence-band top lies 0.37 eV below r²SCAN's, and its conduction-band bottom 0.19 eV above r²SCAN's, whose gap is 1.33 eV with the supercell's settings. Unless it is said below, a deep level stays put while those edges move, so its depth changes by that edge's shift.", "At a charge of +1, it has 1 Mg at 2.52 Å and 3 Mo at 2.52 to 2.60 Å, where S had 2 Mg at 2.47 to 2.70 Å and 3 Mo at 2.47 to 2.56 Å (of which 1 Mg is now 3.16 Å away). At a charge of −1, it has 2 Mg at 2.34 Å, where S had 2 Mg at 2.47 to 2.70 Å and 3 Mo at 2.47 to 2.56 Å (of which 3 Mo are now 3.03 to 3.45 Å away), and lies 0.8 Å off the site.", "The following capture's numbers are only for information, and aren't settled, since the energy of one of its two charges isn't. At a charge of −1 the defect can capture a hole from the valence-band top, which frees 1.31 eV. The atoms then move, by 3.2 amu^½ Å in mass-weighted distance, and give 0.31 eV to phonons, so the emission peaks at 1.01 eV. Of that relaxation, 0.05 eV is the correction for the cell's size, mostly for the ions' polarisation beyond it. The motion and its forces are only those within the cell. By the forces that set off that motion, the phonons' mean energy is 28 meV, and so the Huang–Rhys factor is 11. That makes the band 0.22 eV wide at half its height in the cold, and 0.31 eV at 300 K. The two states' parabolas cross 0.83 eV up, which is the classical barrier to capture without light. Any error in HSE06's gap passes into these energies. This capture is at the level (0/−1), 1.31 eV above the valence-band top and 0.58 eV below the conduction-band bottom. That isn't among the levels above, since the state at a charge of 0 misses being stable by 0.26 eV where it comes nearest. In that state, with one unpaired electron and 41% of the atoms' spin on one Mo, it has 2 Mg at 2.46 to 2.63 Å and 2 Mo at 2.70 Å, where S had 2 Mg at 2.47 to 2.70 Å and 3 Mo at 2.47 to 2.56 Å (of which 1 Mo is now 3.02 Å away), and lies 0.4 Å off the site.", "The charge 0 misses being stable by 0.26 eV. But its electron is taken to move with the conduction-band bottom from r²SCAN to HSE06, which adds 0.19 eV, while those at −1 aren't, in much the same structure. So it may be stable, and its energy and levels aren't settled. Whether a charge more negative than 0 is stable isn't known, since that turns on an energy that this method can't give.", "These numbers aren't settled, and are only for information. The charges that came out stable are +1 and −1. With the Fermi level at the valence-band top, the formation energy came out at 2.41 eV at a charge of 0 and 3.72 eV at −1. Counted from the valence-band top, the runs put the level (+1/−1) at 1.57 eV.", "The remaining notes are on the crystal's structure and ground state.", "The crystal's relaxation moved far from the starting structure."], "on_the_method": {"known_error": "Twenty donors' levels were 0.15 eV from measured ones on average, but the seven deeper than 0.1 eV were 0.4 off and the worst 1.4; formation energies were 0.5 eV off for Schottky and Frenkel pairs, nearly all in halides, and a like calculation of neutral oxygen vacancies was 0.8 eV off."}}, "run_times": {"this_property": ["Our DFT code, r²SCAN single point (16 atoms, 36 k-points): 9 s on 4 vCPUs (AMD EPYC).", "Our DFT code, HSE06 single point with band energies (16 atoms, 60 k-points, bands at 10 k-points): 6.1 min on 16 vCPUs (Intel Xeon).", "Our DFT code, r²SCAN single point with band energies (16 atoms, 80 k-points, bands at 4 k-points): 5 s on 16 vCPUs (AMD EPYC).", "Our DFT code, r²SCAN DFPT Γ-point phonons, permittivity and Born charges with their ground state (16 atoms, 90 k-points, further k-points of its own for the field's response): 74 s on 16 vCPUs (AMD EPYC).", "pydefect, finite-size charge corrections, 13 runs: 3 s each on 4 vCPUs (AMD EPYC), summing to 39 s.", "Its runs, timed or not, include those on the perfect crystal, and any on an element, but not those behind its hull of competing phases."]}}